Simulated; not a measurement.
{"formula": "MnAu2", "space_group": "I4/mmm", "property": "magnetocrystalline anisotropy and orbital moments", "method": {"name": "r²SCAN with spin–orbit coupling, in the projected form, by second variation, summed by tetrahedra", "program": "dft", "known_error": "On 20 ferromagnetic metals in our tests, given their measured structures and orders, it had the measured easy direction for 16 and the anisotropy constant within a factor of two for 10, but another order can reverse its sign. r²SCAN has no unique form for spins that can tilt. On 60 random magnets with small cells, in the DFT code but with smearing, older PAW data and coarser k-meshes, the spin–orbit part in its multicollinear form, which we trust less, differed from the projected form's by a median of 21%, and had the other sign for 6. In the projected form, second variation came within 10% of self-consistent runs for 56 of the 58 of those that had both."}, "notes": ["These values belong to the calculated collinear order, which may well not be the real one, and another order would have others.", "With so heavy an element, second variation can be a third off a self-consistent result.", "The anisotropy is for 0 K, and includes the dipolar energy. We haven't tested the orbital moments against measurements.", "The remaining notes are on the crystal's structure and ground state.", "r²SCAN can give a metal moments that are too large, or that the real one lacks, and can choose the wrong order.", "r²SCAN's large moments on Mn made several metals' volumes over 5% too large in our tests."], "caution": "The crystal's structure or ground state is in some doubt; see the notes after the results.", "structure": {"cell": {"a": 3.387, "c": 8.754}, "sites": [["Mn", "2a", 0, 0, 0], ["Au", "4e", 0, 0, 0.3396]], "relaxed_in": "r²SCAN", "starting_structure": "a calculated one from the Materials Project"}, "values": {"anisotropy_constant_MJ_per_m3": -3.63, "anisotropy_energy_meV_per_magnetic_atom": -1.1, "easy_plane_at_right_angles_to": "c", "direction_is_clear_of_the_k_point_error": true, "field_that_turns_it_out_of_the_plane_T": 9.3, "spin_magnetisation_T": 0.98, "orbital_moments_μB": {"spins along c": {"Mn": 0.01, "Au": 0.017}, "spins along a": {"Mn": -0.012, "Au": 0.023}}}, "measured": ["The measured direction of the moments is in the basal plane (quoted by Liu et al., arXiv:1711.03203, 2017).", "A measured direction is that of the real order, which may not be the calculated one, and can change with temperature.", "Measured: saturation moment per atom 1.16 μB (in a saturating field, field-induced ferromagnetic state, above 20 kOe).", "Measured: saturation moment per atom 1.16 μB (tetragonal, in a saturating field, field-induced ferromagnetic state, extrapolated to infinite field and 0 K, magnetization)."], "ground_state": {"method": "r²SCAN", "program": "dft", "energy_above_hull_meV_per_atom": 0, "magnetic_order": "ferromagnetic", "kind_of_order_is_decided_in_this_method": false}, "notes_on_the_results": {"notes": ["Spin–orbit coupling is added to the collinear state by second variation. In r²SCAN the spin moments within atomic spheres are Mn 4.16, Au 0.04 μB.", "The spins lie in the plane at right angles to c. Along c they cost 1.14 meV per magnetic atom more, so K = −3.63 MJ/m³, to within about 0.19 from the k-points and how they are summed.", "In meV per magnetic atom, the energy along a less that along c is made of −1.07 from spin–orbit coupling in second variation with smearing, −0.03 from removing the smearing and −0.04 from the dipolar fields between the atoms (without a sample's shape). Half the change in each element's spin–orbit energy is Mn +0.34, Au −1.25. That splits what two elements cause together equally between them, and would add up to the first part if second order were exact.", "Orbital moments are means over a site's atoms, projected on orthogonalised (Löwdin) atomic orbitals, in second variation, and positive where parallel to the atom's spin.", "As a magnet it has no easy axis, and so no magnetic hardness.", "The dipolar part is summed over the spin density of the run without spin–orbit coupling. It leaves out each atom's field on itself, taking an atom to be all the points that lie nearest to it.", "In its projected form, r²SCAN sees the spin density only along the direction that is being tested, so a tilt of the spins away from that direction has no exchange field.", "The finest k-mesh has 23,328 points. The directions' energies are summed on it by tetrahedra, which have no smearing but converge more slowly with the k-mesh. The density, the spin and orbital moments and the elements' shares have a Gaussian smearing of 0.1 eV. The PAW data and the cutoff, of 528 eV, are the defaults of the DFT code.", "The remaining notes are on the crystal's structure and ground state.", "The magnetic order is undecided, since the lowest states are too close to rank with confidence."]}, "run_times": {"this_property": ["r²SCAN single point (3 atoms, 864 k-points, spin-polarised): 10 s on 4 vCPUs (Intel Xeon).", "NumPy and SciPy, dipolar sum over the spin density: 1 s on 4 vCPUs (Intel Xeon).", "r²SCAN single point with force-theorem magnetic anisotropy, continued from the converged state, 2 runs (3 atoms, 864 k-points, spin-polarised): 65 s (6,912-point k-mesh for the non-self-consistent bands) and 2.5 min (23,328-point k-mesh for the non-self-consistent bands) on 4 vCPUs (Intel Xeon).", "Together these used 15 vCPU-minutes."]}}